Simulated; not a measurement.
{"film": "amorphous In–Ga–Zn oxide (In:Ga:Zn = 2:1:3)", "defect": "one H in an oxygen vacancy", "method": "Plane-wave PAW DFT in VASP 6.6.1, with the potentials In_d, Ga_d_GW, Zn, O and H, at 450 eV, in a periodic amorphous cell of about 72 metal atoms, made self-consistent at the one k-point (¼, ¼, ¼). Each run begins with a rough one in PBEsol, which in a charged cell gives a BRMIX warning, as it starts from neutral atoms. Every run is a single point at a structure that r²SCAN relaxed in our DFT code, in a cell that a learned potential had quenched. A defect's structure is a minimum from a search about one site. It needn't be the lowest there, nor its charge the stable one. The cell has one defect for about 100 O, and a uniform background cancels any charge. Its O are matched to the perfect film's by the least movement, which also names any vacant site, and a distance from the defect is from the nearest of that site and its H. r²SCAN and LAK are meta-GGAs, and HSE06 is a screened hybrid. A quadrupole coupling, as NMR sees it, is C_Q = eQV_zz/h, where V_zz is the largest principal value in size of the electric field gradient at the nucleus, with the atoms at rest and no spin. η is that tensor's asymmetry, from 0 to 1, and near 1 the sign of C_Q means little. Q is 2.85783 for ²H, −25.58 for ¹⁷O, 772 for ¹¹⁵In, 107 for ⁷¹Ga and 122 for ⁶⁷Zn, in mb (Pyykkö, Mol. Phys. 116, 1328, 2018), the last good to 8%. The cores are frozen, so their polarisation is left out. The atoms described are any H, any hydroxyl's O, the nearest metal to any H on metal and, where electrons are trapped, the nearby metal or pair of metals whose spheres gain most s electrons in r²SCAN. Beside an H, those must also match the metals that hold the electrons in our DFT code. If that leaves no O or no metal, the most changed one is added, which is that within 4 Å whose 1s level the defect moves most, up or down. In, Ga and Zn count as bonded to O within 2.65, 2.35 and 2.5 Å, and to H within 2.45, 2.2 and 2.25, and H to O within 1.3.", "film's_making": "The film is modelled by 7 cubic, periodic and stoichiometric cells of 162 atoms, with no surface and no hydrogen of their own. A learned potential cooled each from a melt, at 10 K/ps from 1,900 to 700 K, at no pressure. 3 more of this film's cells were dropped for beginning to crystallise. r²SCAN relaxed the cells to zero pressure, though a cube keeps a shear stress of about 1 GPa, and aged them: it put a vacancy (neutral, and +2) or a proton at each O, or a hydride beside each metal atom, relaxed, undid that and relaxed again, and kept any form that was over 0.04 eV lower with no O–O or metal–metal bond. A wider search can still find lower ones. A sputtered or ALD film isn't made so, and its structure may differ.", "known_errors": "Against PySCF's r²SCAN with all electrons in 11 small molecules, the gradients at In, Ga and Zn were on average 10 to 12% too small with the usual potentials, and 2 to 4% with semicore ones, which free the next s and p shells. With either they were about 4% too small at O, and 3% too large at H. In four cells of amorphous InGaZnO₄, semicore potentials raised In's by 10%, Ga's by 9% and Zn's by 4%. No value here is corrected for that. In five defects' cells with the usual potentials, a cutoff of 600 eV or four k-points moved an element's in r²SCAN by under 1% on average. No larger cell was tried, and no second code has repeated a film.", "lab_check": "Against seven measured couplings of Zn, Ga and O in crystalline oxides and hydroxides, r²SCAN's median miss was 20%, which misses our bar of 15%, LAK's 20% and HSE06's 18%. r²SCAN's were 20 to 26% too small at three Ga, 43% at the one Zn, and up to 17% too large at three O. With semicore potentials, which we tried afterwards, its median miss was 18%. We found none at In or H, or in a film.", "series": "Quadrupole couplings: single H atoms in oxygen vacancies in amorphous In–Ga–Zn oxide (In:Ga:Zn = 2:1:3)", "cell": {"name": "cell 5, site 154", "atoms_with_no_defect": "In24 Ga12 Zn36 O90", "side_Å": 12.71, "film's_density_g/cm³": 6.06}, "charge": "−1", "hydrogen_is": "H on metal", "metals_about_the_vacant_site_in_the_perfect_film": "In3Zn", "atoms_within_4_Å_of_the_defect_or_described_below,_by_their_numbers_in_this_cell,_xyz_in_Å": "the vacant site: 0.22 0.40 -0.45; H 161: 0.00 0.00 0.00; In 4: -1.58 -0.47 -1.07; In 1: 1.86 0.03 0.65; O 141: -1.65 1.77 -0.86; Zn 52: -0.65 2.13 0.89; O 142: 0.75 -1.39 2.04; O 96: 1.28 2.17 1.15; Zn 58: -0.86 -2.20 1.16; O 137: 2.82 0.98 -0.97; O 81: -0.68 -2.55 -0.76; O 89: -0.67 -0.43 -2.93; O 110: -2.66 -1.39 0.71; Zn 45: 1.21 -2.55 -1.34; O 112: 2.52 -1.90 -0.03; O 77: -2.04 1.35 2.08; Ga 27: -1.37 2.82 -2.39; Zn 40: 3.32 -0.31 -2.29; In 9: 2.19 2.72 -2.53; Zn 56: 1.78 3.73 -0.11; O 155: 2.00 -1.74 -2.94; Zn 65: 1.88 -3.02 1.43; Zn 59: -3.43 0.08 1.77; O 154: 0.20 2.99 -3.36", "about_this_form": ["In r²SCAN this form's highest filled level lies over the conduction edge or within 0.3 eV of it, so in a larger cell the band may take its electrons.", "Its H is bonded as at charge +1, and metals nearby trap the two further electrons. Except in Ga-rich films with no In, such forms nearly always lie over their site's form at +1 in HSE06, even with the Fermi level at the conduction edge.", "The film doesn't go back once this defect is undone, so its changes include a lasting rearrangement."], "nuclei": [{"nucleus": "²H of atom 161", "is": "an H on metal", "neighbours_(and_how_many_O_each_metal_has)": "In at 1.97 Å (5 O), In at 1.97 Å (5 O); nearest O at 2.57 and 2.58 Å", "C_Q_MHz": {"r²SCAN": 0.054, "LAK": 0.056, "HSE06": 0.056}, "η": {"r²SCAN": 0.14, "LAK": 0.15, "HSE06": 0.14}}, {"nucleus": "¹⁷O of atom 89", "is": "the most changed O within 4 Å", "neighbours_(and_how_many_O_each_metal_has)": "Zn at 1.92 Å (4 O), Zn at 1.93 Å (4 O), In at 2.08 Å (5 O)", "from_the_defect_Å": 2.77, "in_the_perfect_film": "Zn at 1.97 Å (4 O), Zn at 2.01 Å (4 O), In at 2.14 Å (6 O), In at 2.26 Å (6 O)", "moved_from_there_Å": 0.3, "in_the_perfect_film_in_r²SCAN": {"C_Q_MHz": 2.15, "η": 0.54}, "C_Q_MHz": {"r²SCAN": 3.99, "LAK": 3.58, "HSE06": 4.25}, "η": {"r²SCAN": 0.77, "LAK": 0.79, "HSE06": 0.77}}, {"nucleus": "¹¹⁵In of atom 4", "is": "the nearest metal to an H on metal", "neighbours": "O at 2.08, 2.25, 2.26, 2.27 and 2.29 Å; H at 1.97 Å; nearest metal Zn at 2.91 Å", "from_the_defect_Å": 1.97, "in_the_perfect_film": "O at 2.10, 2.14, 2.26, 2.28, 2.28 and 2.30 Å; nearest metal Zn at 2.95 Å", "moved_from_there_Å": 0.12, "in_the_perfect_film_in_r²SCAN": {"C_Q_MHz": -183, "η": 0.72}, "C_Q_MHz": {"r²SCAN": -149, "LAK": -147, "HSE06": -162}, "η": {"r²SCAN": 0.28, "LAK": 0.3, "HSE06": 0.26}}, {"nucleus": "¹¹⁵In of atom 9", "is": "a metal with a share of the trapped electrons", "neighbours": "O at 2.17, 2.25, 2.26 and 2.42 Å; nearest metal Zn at 2.65 Å", "from_the_defect_Å": 3.68, "in_the_perfect_film": "O at 2.12, 2.14, 2.19, 2.21, 2.26 and 2.59 Å; nearest metal Zn at 3.18 Å", "moved_from_there_Å": 2.12, "s_electrons_gained_in_r²SCAN": 0.2, "in_the_perfect_film_in_r²SCAN": {"C_Q_MHz": -183, "η": 0.92}, "C_Q_MHz": {"r²SCAN": -273, "LAK": -286, "HSE06": -295}, "η": {"r²SCAN": 0.67, "LAK": 0.61, "HSE06": 0.63}}], "other_atoms_within_4_Å": {"columns": "the atom (and its neighbours), its distance from the defect in Å, C_Q in MHz in the perfect film in r²SCAN, the same here in r²SCAN, LAK and HSE06, and η here in r²SCAN", "rows": ["In 1 (5 O and 1 H, was 6 O) 1.97 124 113 110 120 0.71", "O 141 (InGaZn2) 2.35 -1.95 -1.84 -1.76 -1.92 0.46", "Zn 52 (4 O, was 5 O) 2.35 17.6 18.3 18.7 18.6 0.89", "O 142 (In2Zn2) 2.58 -2.84 -3.61 -3.41 -3.78 0.56", "O 96 (InZn3) 2.61 3.46 2.48 2.43 2.58 0.51", "Zn 58 (4 O) 2.64 19.7 19.3 19.7 19.7 0.65", "O 137 (In3Zn) 2.71 -2.98 2.48 2.38 2.84 0.77", "O 81 (InZn3) 2.75 -1.27 -1.60 -1.51 -1.60 0.58", "O 110 (In2Zn2) 3.08 -3.38 2.92 2.87 -3.06 0.96", "Zn 45 (4 O) 3.12 -13.8 13.2 13.4 13.7 0.86", "O 112 (InZn2, was InZn3) 3.16 -2.99 2.01 1.92 2.04 0.74", "O 77 (Zn4) 3.21 1.85 1.80 1.73 1.83 0.71", "Ga 27 (4 O, was 5 O) 3.48 9.9 20.4 20.2 21.0 0.43", "Zn 40 (4 O) 3.67 -27.6 -21.9 -22.2 -23.0 0.03", "Zn 56 (3 O) 3.68 51.1 -17.6 -17.7 -18.4 0.76", "O 155 (InZn3, was In2Zn2) 3.73 -1.80 -1.72 -1.61 -1.84 0.54", "Zn 65 (4 O) 3.84 21.0 21.8 22.2 22.3 0.04", "Zn 59 (4 O, was 5 O) 3.86 12.0 14.6 14.9 14.9 0.49", "O 154 (InGa2) 3.89 5.04 5.21 4.94 5.47 0.50"]}, "run_times": ["r²SCAN ground state, with core levels and field gradients, in VASP, 2 runs (162 atoms): 556 to 600 s each on 16 vCPUs (AMD EPYC).", "LAK ground state, with core levels and field gradients, in VASP (162 atoms): 676 s on 16 vCPUs (AMD EPYC).", "HSE06 ground state, with core levels and field gradients, in VASP (162 atoms): 3,667 s on 16 vCPUs (AMD EPYC)."]}